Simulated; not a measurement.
{"formula": "Ba2BiSnS5", "space_group": "Cmc2_1", "property": "orbital make-up of the electronic states", "method": {"name": "r²SCAN+rVV10, with Löwdin's projections of the states", "program": "our DFT code", "known_error": "In our tests on 61 crystals, our DFT code and VASP agreed within 0.05 eV on a centre and 1 point on a share nine times in ten, but another choice of orbitals often changes a share by 10 to 60% of itself, and typically moves a centre by 0.1 eV, or by 0.3 for an early metal's d and 0.7 for a metal's p."}, "notes": ["Our DFT code projects the states on free atoms' orbitals, made orthogonal by Löwdin's method, and our own script averages over energy, so counts and shares are approximate.", "A shell's centre is the mean energy of the middle 80% of its filled states, over all its element's atoms, and its marks are the means around their 10% and 90% points. Its count includes its share of the bonds, so a formally empty shell has one too.", "Energies are from the Fermi level, and states are counted down to −17 eV. A shell may have gaps between its marks, so its centre is a mean and needn't be a level. Weight in a distant band can pull a mark far out, and the centre too.", "Densities of states are of both spins, and are converged to about 5%, except beside narrow peaks and in dips. Those at the Fermi level are averaged over about 0.1 eV, so beside a steep edge they take in its tail.", "The rest of the states lies in shells that aren't named, such as most elements' outer s, or in no orbital, as between the atoms. Most metals' empty p shells aren't projected on, so their neighbours' counts and shares take in part of that weight.", "The empty d shell of Ba is projected on for the shares, and not for the counts.", "The d shell of Ba is wide enough to take in part of the neighbours' states, so its weight at the Fermi level can be too high.", "These states are calculated without spin–orbit coupling, which would split Ba 5p, Bi 6p and Sn 5p."], "values": {"filled_shells": {"Ba 5p": {"electrons_per_atom": 6.0, "centre_eV": -13.79, "lower_mark_eV": -14.6, "upper_mark_eV": -12.9}, "Bi 6s": {"electrons_per_atom": 1.9, "centre_eV": -11.48, "lower_mark_eV": -14.9, "upper_mark_eV": -5.0}, "Bi 6p": {"electrons_per_atom": 2.2, "centre_eV": null, "lower_mark_eV": null, "upper_mark_eV": -3.3}, "Sn 5s": {"electrons_per_atom": 1.5, "centre_eV": -7.99, "lower_mark_eV": -14.6, "upper_mark_eV": -1.0}, "Sn 5p": {"electrons_per_atom": 2.0, "centre_eV": null, "lower_mark_eV": null, "upper_mark_eV": -2.3}, "S 3p": {"electrons_per_atom": 5.0, "centre_eV": -3.55, "lower_mark_eV": -5.9, "upper_mark_eV": -2.4}}, "states_at_the_fermi_level_per_eV_per_atom": 0.17, "mean_states_per_eV_per_atom_in_ranges_from_the_fermi_level": {"−1.5 to 0 eV": 0.069, "−0.3 to 0 eV": 0.066, "0 to 0.3 eV": 0.2, "0 to 1.5 eV": 0.22}, "shares_at_the_fermi_level_percent": {"Bi 6p": 38, "S 3p": 27, "Sn 5s": 10, "Ba 5d": 7, "Sn 5p": 5, "the rest": 12}, "states_at_the_fermi_level_per_eV_per_atom_of_its_element": {"Ba 5d": 0.055, "Bi 6s": 0.002, "Bi 6p": 0.56, "Sn 5s": 0.15, "Sn 5p": 0.074, "S 3p": 0.082}}, "structure": {"cell": {"a": 4.499, "b": 17.994, "c": 12.276}, "sites": [["Ba", "4a", 0, 0.1137, 0], ["Ba", "4a", 0, 0.1269, 0.3762], ["Bi", "4a", 0, 0.217, 0.6641], ["Sn", "4a", 0, 0.4459, 0.2359], ["S", "4a", 0, 0.04, 0.6521], ["S", "4a", 0, 0.2877, 0.0231], ["S", "4a", 0, 0.3154, 0.3194], ["S", "4a", 0, 0.359, 0.6855], ["S", "4a", 0, 0.4969, 0.9159]], "relaxed_in": "r²SCAN+rVV10", "starting_structure": "a calculated one from the Alexandria database"}, "ground_state": {"method": "r²SCAN+rVV10", "program": "our DFT code", "energy_above_hull_meV_per_atom": 32, "magnetic_order": "none"}, "notes_on_the_results": {"notes": ["Part of Bi 6p lies far down, among the s bands, which pull its lower mark down to −13.0 eV, and can pull its centre too, which comes out at −5.48 eV, so neither is given as a value.", "Part of Sn 5p lies far down, among the s bands, which pull its lower mark down to −14.3 eV, and can pull its centre too, which comes out at −6.77 eV, so neither is given as a value.", "Within 1.5 eV of the Fermi level the density of states, per eV and atom and averaged over about 0.1 eV, is highest (0.81) at the upper end of that range. Within 1.5 eV of the Fermi level it is lowest (0.038) at the lower end of that range."]}, "run_times": {"this_property": ["Our DFT code, r²SCAN+rVV10 single point with density of states, 2 runs (18 atoms, 192 k-points, 1,350-point k-mesh for the density of states): 3.2 to 3.5 min each on 16 vCPUs (AMD EPYC).", "Of these, the runs added for the analysis of the shells (methods run: r²SCAN+rVV10) used 51 vCPU-minutes.", "Of these, the runs added for the analysis of the Fermi level (methods run: r²SCAN+rVV10) used 56 vCPU-minutes.", "A calculation may also rest on runs that weren't added for it."]}}